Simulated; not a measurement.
{"formula": "Lu2SiO5", "space_group": "P2_1/c", "property": "point defect", "of": {"defect": "Mg on Lu's site", "site": ["Lu", "4e", 0.0328, 0.1187, 0.2296]}, "method": {"name": "HSE06 supercell at one k-point, with the atoms held where r²SCAN left them after a search in PBEsol, and corrected for its size", "program": "VASP 6.6.1, with our DFT code for the band gap and the permittivities, and pydefect 0.10.1 for the correction", "known_error": "Only two deep acceptors' levels were checked, which were 0.06 and 0.13 eV deeper than measured; it binds localised holes less deeply than our study in r²SCAN, by up to 2 eV in the widest gaps."}, "notes": ["Charges from +1 to −1 were calculated, in a supercell of 128 atoms whose images lie 12.1 Å apart. There, at one mean-value k-point, away from Γ, VASP relaxed eleven defect structures with PBEsol, and then, with r²SCAN, the best at each charge that the defect held. A relaxation stops, often at its first step in the second functional, once it is predicted to gain under 4 meV more in the first or 8 meV in the second, and that gain is counted. One that runs out of steps may have up to 50 meV left. The size correction (after Kumagai and Oba) uses a static permittivity of 10.6 to 12.7 by axis. Of two sites it is on the one that is lowest at a charge of −1, by 0.47 eV in PBEsol. Its other charges were started only there, and on another site its levels may differ.", "This Mg has no valence electron left to give once the defect's charge is −1, so at +1 the further holes are on the host's atoms. Only the nearest neighbours are listed, so longer bonds may be left out.", "The remaining notes are on the crystal's structure and ground state.", "A real form can lie above another if it is made at high pressure or temperature. DFT can also misrank two forms, as r²SCAN puts rutile above anatase, and hcp Co above bcc.", "The gap in r²SCAN is typically 20 to 30% too narrow, by our tests."], "caution": "Some of these results are doubtful; see the notes after them.", "values": {"host_band_gap_eV": 6.35, "stable_charges": null, "transition_levels": [{"charges": "+1/0", "above_valence_band_eV": null, "below_conduction_band_eV": null}, {"charges": "0/-1", "above_valence_band_eV": null, "below_conduction_band_eV": null}]}, "structure": {"cell": {"a": 9.044, "b": 6.636, "c": 6.609, "beta": 101.55}, "sites": [["Lu", "4e", 0.0328, 0.1187, 0.2296], ["Lu", "4e", 0.3557, 0.141, 0.0082], ["Si", "4e", 0.2978, 0.5966, 0.0002], ["O", "4e", 0.1081, 0.1216, 0.925], ["O", "4e", 0.1152, 0.6455, 0.9769], ["O", "4e", 0.2884, 0.0599, 0.3023], ["O", "4e", 0.3565, 0.0632, 0.6842], ["O", "4e", 0.3993, 0.704, 0.5031]], "relaxed_in": "r²SCAN", "starting_structure": "a measured one from the Crystallography Open Database"}, "ground_state": {"method": "r²SCAN", "program": "our DFT code", "energy_above_hull_meV_per_atom": 19, "magnetic_order": "none"}, "notes_on_the_results": {"notes": ["VASP then ran HSE06 on three of the defect's structures and on the perfect cell, with the atoms held. Those are the states that were stable in r²SCAN or might become so, and the hybrid hasn't tested any other charge. The valence-band top is the perfect cell's highest level, moved by r²SCAN's step from its k-point to the true top, and the gap of 6.3 eV is HSE06's by our DFT code.", "As the Fermi level rises through the gap, the defect's charge seems to go from +1 to 0, then −1. (+1/0) isn't settled: at a charge of 0, the study in r²SCAN, with self-interaction taken out, traps its hole, and the hybrid binds it less than that study does, and by under 0.6 eV if at all, on a structure from that study. The charge of +1 may not be stable at all, since the state at a charge of 0 may lie lower. (0/−1) isn't settled: at a charge of 0, the study in r²SCAN, with self-interaction taken out, traps its hole, and the hybrid binds it less than that study does, and by under 0.6 eV if at all, on a structure from that study. Whatever that state's energy, the charges +1 and −1 cross 0.52 eV above the valence-band top and 5.83 eV below the conduction-band bottom, so the acceptor level is at least that deep.", "Counting from the valence-band top, the study from r²SCAN's energies, in the same gap, has (0/−1) at 0.98 eV. That study's energy at a charge of 0 isn't plain r²SCAN's, whose self-interaction tends to spread a carrier. The trapped hole's energy is taken from its orbital, as calculated in the same structure without that carrier.", "At a charge of −1, it has 5 O at 2.05 to 2.22 Å, where Lu had 7 O at 2.17 to 2.57 Å (of which 2 O are now 2.88 to 3.02 Å away), and lies 0.3 Å off the site. At a charge of +1, it has 5 O at 1.92 to 2.21 Å, where Lu had 7 O at 2.17 to 2.57 Å (of which 2 O are now 2.63 to 3.05 Å away), and lies 0.6 Å off the site, and one O atom has moved 1.1 Å towards the defect's site, and two O have formed a bond of 1.53 Å.", "At a charge of +1, HSE06 leaves a force of 0.9 eV/Å, net of any in the perfect cell, on an atom, so that state might gain up to some tenths of an eV by relaxing. With self-interaction taken out, the study in r²SCAN traps a hole 0.98 eV from the valence-band top, at a charge of 0. Methods can differ by half an eV or more on such a carrier, even on one structure.", "These further numbers aren't settled. A state at a charge of 0 isn't counted, since a carrier is bound less than in r²SCAN with its self-interaction taken out. If it is counted, then by HSE06's own states, at +1, 0 and −1, (+1/0) lies 0.51 eV above the valence-band top, and (0/−1) lies 0.53 eV above the valence-band top.", "No starting structure put a second hole into the first one's distortion, so a state with two may lie lower than any here, which would deepen its level or add one.", "HSE06 often makes so wide a gap too narrow, by a few tenths of an eV or, in the widest, by over 2 eV, so levels may lie further from one edge or both than is given, and one just inside the true gap may be missed.", "The remaining notes are on the crystal's structure and ground state.", "The crystal lies 19 meV per atom above another structure of this formula, a measured one (COD 2300211) in space group C2/c."]}, "run_times": {"this_property": ["Our DFT code, r²SCAN single point (32 atoms, 24 k-points): 24 s on 4 vCPUs (AMD EPYC).", "Our DFT code, HSE06 single point with band energies (32 atoms, 18 k-points, bands at 2 k-points): 2.9 min on 16 vCPUs (AMD EPYC).", "Our DFT code, r²SCAN single point with band energies (32 atoms, 54 k-points, bands at 4 k-points): 13 s on 16 vCPUs (AMD EPYC).", "Our DFT code, r²SCAN DFPT Γ-point phonons, permittivity and Born charges with their ground state (32 atoms, 24 k-points, further k-points of its own for the field's response): 2.2 min on 16 vCPUs (AMD EPYC).", "pydefect, finite-size charge corrections, 23 runs: 2 to 9 s each on 4 vCPUs, summing to 97 s.", "Its runs, timed or not, include those on the perfect crystal, and the semilocal search for the defect's structures."]}}